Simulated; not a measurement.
{"subject": "A step of wet etching: the Si–Br bond of Si(SiH₃)₃–Br, attacked in water by water, helped by NH₄⁺, with 3 further water molecules", "context": "The cluster is a free molecule that stands for one site of silicon after a halogen's etch, with no lattice to hold it. The etchant is met in ammonium salts. Clusters and etchants are crossed systematically, so this needn't be a workable etch, and one step's rate isn't a film's etch rate.", "cluster_smiles": "[SiH3][Si:1]([SiH3])([SiH3])[Br:2]", "etchant_smiles": "[OH2:3].[NH4+]", "numbered_atoms": "1 is the centre, 2 leaves it, and 3 or an atom like it attacks. Protons on N, O, S and halogens are free to move, so the names are of the starting forms.", "total_charge": 1, "method": {"search": "A learned potential (OrbMol-v2), with a correction for the solvent that we fitted to DFT, searched at random for the complexes, intermediates and saddles, with protons passing directly or by way of the other molecules. It kept only paths on which the named etchant breaks the named bond, though a water may bind the centre too, and which leave the cluster's other bonds whole. So an attack by another of the molecules, on another bond or on a capping group may be faster. Most of that search ran on a quicker network that we taught to copy the potential, which then refined the lowest. All structures are closed shells, so no path by way of radicals, or of the solid's own electrons and holes, was searched.", "structures_and_vibrations": "B3LYP-D4 in PySCF, in a C-PCM continuum of water with SMD's radii (but at least 2 Å for metals), then converged the lowest candidates, followed each saddle downhill to both its ends by relaxations in short steps, and gave the vibrations, by differences of its forces. Its basis is def2-SVP on H to F, and def2-TZVP on heavier atoms without the main groups' f functions, with diffuse functions on N, chalcogens and halogens. Every structure, vibration and energy here is from DFT or beyond. ", "energies": "Final energies are single points by PySCF, in the def2-TZVPD basis with density fitting, in SMD's continuum of water at 25 °C, with SMD18's radii for Br and I and at least 2 Å for each metal. Elements past Kr have def2's scalar-relativistic core potentials, and there is no other relativity, no spin–orbit coupling and no counterpoise correction. The second continuum is C-PCM, with 1.2 times the van der Waals radii (1.32 Å for H, and at least 2.4 Å for metals) and no surface tensions. The values in a vacuum are on the same structures. There most ions with two or more negative charges don't bind their last electrons, which only the basis holds in. CCSD(T) is a composite estimate of its basis limit in a vacuum, with ωB97M-V's solvation energy added: Hartree–Fock in quadruple zeta, MP2's correlation extrapolated from triple and quadruple zeta (both by PySCF), and Psi4's DLPNO-CCSD(T) less its local MP2 in triple zeta, with its normal cut-offs, but for a tight one on pairs and looser ones on triples. The bases are jun-cc-pV(n+d)Z for H, B to F and Al to Cl, cc-pwCVnZ for the d block, and aug-cc-pwCVnZ less its highest diffuse shell for the heavier p block, with core potentials from Cu on. The d block's outer cores and the heavier p block's d shells are correlated, and other cores are frozen. On 14 small reactions of ours, the local approximation was 0.014 eV (0.6% of their mean size) from canonical CCSD(T) on average, and at most 0.04 eV (3%), and bound every complex a little too weakly.", "charges_and_bond_orders": "Charges, Wiberg's bond orders (both in intrinsic atomic orbitals) and frontier levels are ωB97M-V's in SMD. Atoms are numbered by their lines in that point's own structure, and angles are in degrees.", "free_energies": "A free energy adds to each method's energy the zero-point and thermal terms of a rigid rotor and harmonic oscillator, with Grimme's free-rotor entropy for soft modes, at 1 mol/L. Each state is the lowest arrangement that was found for it, with no symmetry number or entropy of conformers, so values are for one bond. Changes of conformer and of hydrogen bonds, the moves of protons away from an intermediate's centre or within the reactants' and products' complexes, and a metal's uptake of water are all taken to be fast.", "barriers_and_rates": "The barrier is the largest rise in free energy along the path, from the separate reactants, their complex, or any intermediate that is reached before that rise's top. B3LYP-D4, with estimated thermal terms, judges which minima off the path are so reached. But where such a minimum seemed deep enough to raise the barrier, and its way in lay within about 30 kJ/mol of that top, ωB97M-V at 25 °C settles it for all methods. Every method's barrier is along the path that is lowest by ωB97M-V, which needn't be its own lowest. Rates are Eyring's, with no tunnelling or recrossing. The continuum is that of pure water at 25 °C at every temperature, which is a rough stand-in for a hot or concentrated bath, and its own entropy is counted in the energy. Bringing molecules together costs a gas's entropy here, so a barrier from the separate reactants probably grows too fast with temperature, by roughly 15 kJ/mol in 100 K, and these rates give no reliable activation energy."}, "known_errors": "These calculations missed their check against measurements, in every method. On 31 measured rates of molecules in water, ωB97M-V's barriers are 13 kJ/mol (17%) off on average, which is over a hundredfold in rate. It orders 49 of 53 clearly different pairs of molecules' rates rightly, but its differences are about as far off as the measured ones are large. Against 19 etch rates of Si, Ge and their compounds, each taken as one site's barrier, it's 27 kJ/mol (30%) off, and orders only 16 of 21 clear pairs rightly, so it doesn't predict selectivities. Its 22 activation energies are 30 kJ/mol (51%) too low on average. No molecule tested an oxidation, fluoride's attack on Si, or any bond of Si or Ge but Si–O, and nothing tested HfO₂, ZrO₂, a low-k film or any III–V compound but AlN. Water's own path also runs in such a bath, so a barrier above water's doesn't mean that this etchant slows the step. In our own tests, three new searches in place of the one, with an earlier and less thorough way of following them up, moved 102 barriers by 4 kJ/mol (6%) on average, 13 of them by over 10, and by at most 26. Converging and vibrating the structures again in a triple-zeta basis on every atom moved 21 smaller cases' barriers by 1.2 kJ/mol (1.4%) on average, and by at most 4. The forces leave out the grid's response. Adding it, on a finer grid, moved 34 structures' free energies by 0.3 kJ/mol on average (0.4% of a typical barrier), and by at most 3.", "separate_reactants": {"about": "The zero of every level is the cluster alone at 1 mol/L, and the etchant together with its waters at 1 mol/L, each in the continuum. The etchant's waters are arranged as in a further search, for forms with fewer hydrogen bonds, whose softer vibrations lower the free energy. ", "cluster": {"centre": "Si2", "centre's_charge": 0.14, "centre's_neighbours": [{"atoms": "Si2–Br5", "group": "Br, which leaves", "length_ang": 2.303, "bond_order": 0.86, "charge": -0.32, "hydrogen_bonds_accepted": 0}, {"atoms": "Si2–Si1", "group": "SiH₃", "length_ang": 2.346, "bond_order": 0.97, "charge": 0.42, "angle_from_the_leaving_atom": 106}, {"atoms": "Si2–Si3", "group": "SiH₃", "length_ang": 2.346, "bond_order": 0.97, "charge": 0.42, "angle_from_the_leaving_atom": 106}, {"atoms": "Si2–Si4", "group": "SiH₃", "length_ang": 2.346, "bond_order": 0.97, "charge": 0.42, "angle_from_the_leaving_atom": 106}], "highest_filled_eV": -9.547, "lowest_empty_eV": 0.407}, "etchant_with_its_waters": {"molecules": "NH₄⁺ + 4 H₂O", "highest_filled_eV": -11.827, "imaginary_modes_counted_as_real_per_cm": ["42i", "26i", "24i"]}}, "mechanism": "associative: the centre takes a new group, and the bond breaks afterwards", "lowest_path_found": [{"point": "the reactants' complex", "molecules": "Si₄H₉Br + NH₄⁺ + 4 H₂O", "free_energy_at_25_C_kJ_per_mol": {"ωB97M-V": 38.4, "PBE0-D3(BJ)": 38.7, "r²SCAN-D4": 35.5, "LC-ωPBE-D3(BJ)": 40.4, "ωB97M-V in C-PCM": 44.0}, "energy_without_thermal_terms_by_ωB97M-V_kJ_per_mol": -49.0, "centre": "Si2", "centre's_charge": 0.16, "centre's_neighbours": [{"atoms": "Si2–Br5", "group": "Br, which leaves", "length_ang": 2.361, "bond_order": 0.77, "charge": -0.38, "hydrogen_bonds_accepted": 0}, {"atoms": "Si2–Si1", "group": "SiH₃", "length_ang": 2.345, "bond_order": 0.98, "charge": 0.43, "angle_from_the_leaving_atom": 99}, {"atoms": "Si2–Si3", "group": "SiH₃", "length_ang": 2.348, "bond_order": 0.97, "charge": 0.44, "angle_from_the_leaving_atom": 104}, {"atoms": "Si2–Si4", "group": "SiH₃", "length_ang": 2.345, "bond_order": 0.98, "charge": 0.42, "angle_from_the_leaving_atom": 98}]}, {"point": "saddle 1", "what": "Between the two ends of its descents, Si2–O9 forms.", "unstable_mode_per_cm": "51i", "that_mode_mostly_changes": ["Si2–O9"], "free_energy_at_25_C_kJ_per_mol": {"ωB97M-V": 43.6, "PBE0-D3(BJ)": 44.2, "r²SCAN-D4": 41.3, "LC-ωPBE-D3(BJ)": 47.1, "ωB97M-V in C-PCM": 48.0}, "energy_without_thermal_terms_by_ωB97M-V_kJ_per_mol": -46.5, "centre": "Si2", "centre's_charge": 0.2, "centre's_neighbours": [{"atoms": "Si2–Br5", "group": "Br, which leaves", "length_ang": 2.485, "bond_order": 0.59, "charge": -0.48, "hydrogen_bonds_accepted": 0}, {"atoms": "Si2–Si1", "group": "SiH₃", "length_ang": 2.341, "bond_order": 0.98, "charge": 0.43, "angle_from_the_leaving_atom": 92}, {"atoms": "Si2–Si3", "group": "SiH₃", "length_ang": 2.342, "bond_order": 0.98, "charge": 0.43, "angle_from_the_leaving_atom": 91}, {"atoms": "Si2–Si4", "group": "SiH₃", "length_ang": 2.341, "bond_order": 0.98, "charge": 0.43, "angle_from_the_leaving_atom": 92}, {"atoms": "Si2–O9", "group": "OH₂", "length_ang": 2.293, "bond_order": 0.21, "charge": -0.71, "hydrogen_bonds_accepted": 1, "angle_from_the_leaving_atom": 178}]}, {"point": "intermediate 1", "what": "an adduct", "molecules": "Si₄H₁₁OBr + NH₄⁺ + 3 H₂O", "free_energy_at_25_C_kJ_per_mol": {"ωB97M-V": 29.4, "PBE0-D3(BJ)": 30.8, "r²SCAN-D4": 28.3, "LC-ωPBE-D3(BJ)": 32.4, "ωB97M-V in C-PCM": 35.1}, "energy_without_thermal_terms_by_ωB97M-V_kJ_per_mol": -63.6, "centre": "Si2", "centre's_charge": 0.31, "centre's_neighbours": [{"atoms": "Si2–Br5", "group": "Br, which leaves", "length_ang": 2.807, "bond_order": 0.31, "charge": -0.66, "hydrogen_bonds_accepted": 0}, {"atoms": "Si2–Si1", "group": "SiH₃", "length_ang": 2.341, "bond_order": 0.98, "charge": 0.4, "angle_from_the_leaving_atom": 82}, {"atoms": "Si2–Si3", "group": "SiH₃", "length_ang": 2.34, "bond_order": 0.98, "charge": 0.42, "angle_from_the_leaving_atom": 82}, {"atoms": "Si2–Si4", "group": "SiH₃", "length_ang": 2.339, "bond_order": 0.98, "charge": 0.42, "angle_from_the_leaving_atom": 83}, {"atoms": "Si2–O6", "group": "OH₂", "length_ang": 1.887, "bond_order": 0.44, "charge": -0.71, "hydrogen_bonds_accepted": 0, "angle_from_the_leaving_atom": 178}]}, {"point": "saddle 2", "what": "Between the two ends of its descents, Si2–Br5 breaks and H30 moves from O10 to O8.", "unstable_mode_per_cm": "187i", "that_mode_mostly_changes": ["O8–H30", "O10–H30"], "free_energy_at_25_C_kJ_per_mol": {"ωB97M-V": 32.2, "PBE0-D3(BJ)": 30.4, "r²SCAN-D4": 26.6, "LC-ωPBE-D3(BJ)": 32.5, "ωB97M-V in C-PCM": 37.0}, "energy_without_thermal_terms_by_ωB97M-V_kJ_per_mol": -55.1, "centre": "Si2", "centre's_charge": 0.35, "centre's_neighbours": [{"atoms": "Si2–Br5", "group": "Br, which leaves", "length_ang": 2.942, "bond_order": 0.23, "charge": -0.66, "hydrogen_bonds_accepted": 1}, {"atoms": "Si2–Si1", "group": "SiH₃", "length_ang": 2.344, "bond_order": 0.98, "charge": 0.4, "angle_from_the_leaving_atom": 80}, {"atoms": "Si2–Si3", "group": "SiH₃", "length_ang": 2.343, "bond_order": 0.98, "charge": 0.42, "angle_from_the_leaving_atom": 80}, {"atoms": "Si2–Si4", "group": "SiH₃", "length_ang": 2.344, "bond_order": 0.98, "charge": 0.42, "angle_from_the_leaving_atom": 80}, {"atoms": "Si2–O10", "group": "OH₂", "length_ang": 1.831, "bond_order": 0.5, "charge": -0.74, "hydrogen_bonds_accepted": 0, "angle_from_the_leaving_atom": 178}], "other_changing_bonds": [{"atoms": "O8–H30", "length_ang": 1.3, "bond_order": 0.34}, {"atoms": "O10–H30", "length_ang": 1.131, "bond_order": 0.5}]}, {"point": "the products' complex", "molecules": "Si₄H₁₀O + Br⁻ + NH₄⁺ + H₃O⁺ + 2 H₂O", "free_energy_at_25_C_kJ_per_mol": {"ωB97M-V": 20.4, "PBE0-D3(BJ)": 10.6, "r²SCAN-D4": 4.0, "LC-ωPBE-D3(BJ)": 20.5, "ωB97M-V in C-PCM": 26.8}, "energy_without_thermal_terms_by_ωB97M-V_kJ_per_mol": -69.0, "centre": "Si2", "centre's_charge": 0.48, "centre's_neighbours": [{"atoms": "Si2–Br5", "group": "Br, which leaves", "length_ang": 4.244, "bond_order": 0, "charge": -0.75, "hydrogen_bonds_accepted": 3}, {"atoms": "Si2–Si1", "group": "SiH₃", "length_ang": 2.353, "bond_order": 0.96, "charge": 0.38}, {"atoms": "Si2–Si3", "group": "SiH₃", "length_ang": 2.349, "bond_order": 0.98, "charge": 0.39}, {"atoms": "Si2–Si4", "group": "SiH₃", "length_ang": 2.355, "bond_order": 0.96, "charge": 0.36}, {"atoms": "Si2–O6", "group": "OH", "length_ang": 1.693, "bond_order": 0.71, "charge": -0.85, "hydrogen_bonds_accepted": 1}]}], "barrier": {"at_25_C_kJ_per_mol": {"ωB97M-V": 43.6, "PBE0-D3(BJ)": 44.2, "r²SCAN-D4": 41.3, "LC-ωPBE-D3(BJ)": 47.1, "ωB97M-V in C-PCM": 48.0}, "range_over_the_methods_kJ_per_mol": 6.7, "that_range_as_percent_of_ωB97M-V's_barrier": 15, "by_ωB97M-V_it_runs": "from the separate reactants to saddle 1", "its_parts_by_ωB97M-V_kJ_per_mol": {"energy_in_a_vacuum": 30.3, "the_continuum": -76.7, "zero_point_energy": 21.7, "thermal_enthalpy": -10.2, "minus_T_times_entropy": 78.6}, "the_same_rise_by_the_structures'_B3LYP-D4_kJ_per_mol": 51.2}, "rates": [{"celsius": 25, "barrier_by_ωB97M-V_kJ_per_mol": 43.6, "log10_of_the_rate_per_second_with_1_mol_per_L_of_etchant": {"ωB97M-V": 5.2, "PBE0-D3(BJ)": 5.1, "r²SCAN-D4": 5.6, "LC-ωPBE-D3(BJ)": 4.5, "ωB97M-V in C-PCM": 4.4}, "log10_of_the_dilute_rate_constant_from_the_separate_reactants_by_ωB97M-V_L_per_mol_s": 5.2}, {"celsius": 80, "barrier_by_ωB97M-V_kJ_per_mol": 57.3, "log10_of_the_rate_per_second_with_1_mol_per_L_of_etchant": {"ωB97M-V": 4.4, "PBE0-D3(BJ)": 4.3, "r²SCAN-D4": 4.7, "LC-ωPBE-D3(BJ)": 3.9, "ωB97M-V in C-PCM": 3.7}}], "net_reaction": {"about": "That bond's reaction with the neutral reagent, between separate molecules in the continuum with no explicit water, each at 1 mol/L but for water, which is pure. Against eight measured equilibria, ωB97M-V's net reactions are 28 kJ/mol (109%) too favourable for the four in which HF replaces a borate's OH, and 6 (47%) off on average for the rest.", "smiles": "O + [SiH3][Si]([SiH3])([SiH3])Br >> Br + O[Si]([SiH3])([SiH3])[SiH3]", "free_energy_at_25_C_kJ_per_mol": {"ωB97M-V": 26.5, "PBE0-D3(BJ)": 33.8, "r²SCAN-D4": 24.9, "LC-ωPBE-D3(BJ)": 29.1, "CCSD(T)": 30.1, "ωB97M-V in C-PCM": 20.0}, "energy_without_thermal_terms_by_ωB97M-V_kJ_per_mol": 43.5}, "starts_in_the_search": 12280, "series": ["Si–Br, with H or SiH₃ on the centre, in which what changes is the number of SiH₃ groups on the centre", "Si(SiH₃)₃–Br with each etchant"], "structures_ang": {"the separate cluster": ["Si 1.921 -0.595 1.038", "Si -0.146 0.277 0.353", "Si -1.798 -1.371 0.111", "Si 0.032 1.670 -1.526", "Br -0.856 1.632 2.076", "H 1.742 -1.371 2.292", "H 2.877 0.517 1.278", "H 2.455 -1.486 -0.024", "H -1.923 -2.139 1.376", "H -3.098 -0.729 -0.208", "H -1.415 -2.291 -0.992", "H 0.496 0.867 -2.688", "H -1.294 2.265 -1.833", "H 1.008 2.754 -1.251"], "the reactants' complex": ["Si -2.713 -0.085 1.580", "Si -2.058 -0.611 -0.610", "Si -2.459 1.002 -2.268", "Si -0.113 -1.891 -0.890", "Br -3.638 -2.298 -1.088", "O 1.708 1.497 -2.161", "N 3.429 0.578 -0.131", "O 0.697 -1.862 2.842", "O -0.204 1.403 -0.198", "O 1.398 0.575 1.843", "H -2.425 -1.257 2.450", "H -4.179 0.161 1.589", "H -2.018 1.104 2.130", "H -1.338 1.007 -3.242", "H -3.717 0.691 -2.994", "H -2.580 2.355 -1.667", "H 1.131 -1.185 -0.511", "H -0.239 -3.126 -0.074", "H -0.028 -2.279 -2.323", "H 1.479 0.840 -2.835", "H 0.943 1.501 -1.535", "H 4.197 1.231 0.060", "H 3.818 -0.357 -0.296", "H 2.889 0.892 -0.974", "H 2.774 0.547 0.684", "H -0.245 -2.081 2.772", "H 1.151 -2.593 2.393", "H 0.346 1.141 0.584", "H -0.615 2.244 0.053", "H 1.129 -0.307 2.209", "H 1.480 1.165 2.608"], "saddle 1": ["Si -2.299 -1.470 2.418", "Si -1.100 -1.847 0.442", "Si -1.364 -0.393 -1.374", "Si 0.521 -3.535 0.367", "Br -2.852 -3.368 -0.449", "O -0.321 1.979 1.677", "N 1.958 2.132 -2.147", "O 0.123 3.613 -0.514", "O 0.557 -0.447 1.185", "O 2.570 -0.205 -0.747", "H -2.569 -2.773 3.079", "H -3.596 -0.830 2.078", "H -1.573 -0.593 3.374", "H -2.790 0.015 -1.454", "H -0.528 0.828 -1.278", "H -1.004 -1.119 -2.619", "H 1.825 -3.104 0.935", "H 0.033 -4.711 1.132", "H 0.728 -3.936 -1.049", "H -1.275 1.975 1.851", "H -0.200 2.578 0.902", "H 1.307 2.703 -1.566", "H 1.504 1.911 -3.040", "H 2.195 1.238 -1.644", "H 2.814 2.665 -2.332", "H 0.432 4.497 -0.259", "H -0.701 3.770 -1.005", "H 0.992 -0.744 2.001", "H 0.229 0.488 1.378", "H 2.500 -1.005 -1.291", "H 1.883 -0.311 -0.051"], "intermediate 1": ["Si 1.453 -0.616 -1.507", "Si 0.679 -1.303 0.592", "Si 1.689 -0.401 2.499", "Si -0.317 -3.414 0.757", "Br 3.039 -2.820 0.533", "O -0.910 -0.290 0.684", "N -1.950 1.989 -1.899", "O -0.551 2.268 0.559", "O 2.085 2.833 0.434", "O -2.643 -0.739 -1.245", "H 1.647 -1.767 -2.424", "H 0.472 0.308 -2.147", "H 2.733 0.127 -1.371", "H 1.888 -1.455 3.525", "H 0.826 0.657 3.099", "H 2.997 0.216 2.168", "H -1.802 -3.286 0.830", "H 0.138 -4.111 1.986", "H 0.008 -4.243 -0.430", "H -1.608 -0.492 -0.014", "H -0.793 0.722 0.696", "H -2.735 2.637 -2.032", "H -1.423 2.235 -1.032", "H -2.303 1.017 -1.799", "H -1.324 2.044 -2.710", "H 0.422 2.480 0.529", "H -0.923 2.794 1.285", "H 2.609 2.180 -0.058", "H 2.496 2.860 1.313", "H -3.542 -0.982 -0.972", "H -2.355 -1.446 -1.847"], "saddle 2": ["Si -1.079 -1.020 1.433", "Si -1.188 1.096 0.431", "Si 0.615 1.898 -0.831", "Si -2.378 2.716 1.637", "Br 0.756 1.644 2.571", "O 0.045 -2.480 -1.886", "N 3.031 -0.654 1.585", "O -1.675 -0.691 -2.751", "O 2.542 -1.567 -1.074", "O -2.351 0.795 -0.951", "H -1.995 -1.951 0.714", "H -1.522 -0.957 2.849", "H 0.283 -1.604 1.375", "H 0.867 3.322 -0.499", "H 0.284 1.821 -2.282", "H 1.854 1.116 -0.608", "H -2.620 2.275 3.033", "H -3.705 2.940 0.992", "H -1.652 4.011 1.644", "H 3.182 -2.263 -1.301", "H -0.290 -3.049 -1.177", "H 2.837 -0.984 0.613", "H 2.979 -1.447 2.234", "H 2.333 0.066 1.870", "H 3.973 -0.248 1.629", "H -2.434 -1.181 -3.107", "H -1.027 -1.380 -2.402", "H 0.915 -2.142 -1.564", "H 2.775 -0.822 -1.654", "H -2.064 0.091 -1.788", "H -3.289 0.648 -0.738"], "the products' complex": ["Si -0.960 -1.148 -3.865", "Si -0.938 -0.699 -1.555", "Si -3.102 -0.227 -0.772", "Si -0.104 -2.567 -0.388", "Br 3.138 0.276 -0.886", "O -0.016 0.687 -1.247", "N 2.068 -0.345 2.285", "O -0.681 0.459 2.635", "O -0.246 2.245 0.796", "O 2.225 2.857 1.020", "H -1.557 -0.016 -4.623", "H -1.766 -2.372 -4.118", "H 0.423 -1.376 -4.364", "H -4.003 -1.348 -1.149", "H -3.622 1.033 -1.366", "H -3.101 -0.091 0.709", "H -1.110 -3.660 -0.485", "H 0.098 -2.238 1.047", "H 1.180 -3.057 -0.952", "H 0.972 0.576 -1.251", "H 2.357 -0.217 1.292", "H 2.217 -1.323 2.559", "H 2.643 0.262 2.881", "H 1.064 -0.098 2.407", "H 2.451 3.734 0.669", "H -0.934 0.766 3.521", "H -1.383 -0.156 2.360", "H -0.461 1.608 1.556", "H -0.231 1.665 -0.042", "H 0.731 2.555 0.923", "H 2.647 2.213 0.406"]}, "run_times": ["search by a learned potential (OrbMol-v2) plus a model of solvation (31 atoms): 754 s on 32 vCPUs (Intel Xeon).", "convergence of saddles, with the descents to their ends, by B3LYP-D4 in C-PCM water, in PySCF, 2 runs (31 atoms): 834 to 1,851 s each on 16 vCPUs (AMD EPYC, Intel Xeon).", "relaxation of the lowest candidates by B3LYP-D4 in C-PCM water, in PySCF, 3 runs (31 atoms): 677 to 760 s each on 16 vCPUs (AMD EPYC).", "vibrations by B3LYP-D4 in C-PCM water, in PySCF, 5 runs (31 atoms): 550 to 886 s each on 32 vCPUs (AMD EPYC, Intel Xeon).", "search by a learned potential (OrbMol-v2) plus a model of solvation, 3 runs (14 to 17 atoms): 21 to 461 s each on 16 vCPUs (AMD EPYC, Intel Xeon).", "relaxation of the lowest candidates by B3LYP-D4 in C-PCM water, in PySCF (14 atoms): 30 s on 8 vCPUs (Intel Xeon).", "vibrations by B3LYP-D4 in C-PCM water, in PySCF, 2 runs (14 to 15 atoms): 125 to 174 s each on 16 vCPUs (AMD EPYC, Intel Xeon).", "relaxation of the lowest candidates by B3LYP-D4 in C-PCM water, in PySCF, 4 runs (2 to 17 atoms): 16 to 159 s each on 4 vCPUs (AMD EPYC).", "vibrations by B3LYP-D4 in C-PCM water, in PySCF, 3 runs (2 to 17 atoms): 7 to 412 s each on 4 vCPUs (AMD EPYC).", "search by a learned potential (OrbMol-v2) plus a model of solvation, 2 runs (2 to 3 atoms): 10 to 18 s each on 4 vCPUs (AMD EPYC).", "def2-TZVPD single points in PySCF, in four functionals in SMD water, and in ωB97M-V also in C-PCM and a vacuum, 5 runs (31 atoms): 564 to 666 s each on 8 vCPUs (AMD EPYC).", "def2-TZVPD single points in PySCF, in four functionals in SMD water, and in ωB97M-V also in C-PCM and a vacuum, 5 runs (2 to 17 atoms): 16 to 279 s each on 4 vCPUs (AMD EPYC, Intel Xeon)."]}